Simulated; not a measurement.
{"formula": "Sb2O5", "space_group": "Cmmm", "property": "refractive index and optical absorption", "method": {"name": "r²SCAN by independent particles, moved to HSE06's gap, without excitons, local fields, phonons or spin–orbit coupling", "program": "dft", "known_error": "In our tests on 54 crystals with direct gaps over 1.2 eV, it missed the refractive index measured below the gap by 3% on average, while Abbe numbers were about a quarter too high, and absorption near the edge was often only half the measured."}, "notes": ["If p, d or f levels of Sb form a band edge, spin–orbit coupling mixes them, which can brighten a weak or forbidden transition, though not one that parity forbids, and can shrink the spread between polarisations.", "The onsets share the error of HSE06's gap. In our tests on 31 oxides and halides of Zn, Cd, Ga, In, Ge, Sn or Sb, HSE06's gap was nearly always narrower than the measured one, by 0.55 eV on average."], "caution": "Some of these results are doubtful; see the notes after them.", "structure": {"cell": {"a": 3.906, "b": 12.808, "c": 3.787}, "sites": [["Sb", "4i", 0, 0.1479, 0], ["O", "2a", 0, 0, 0], ["O", "4i", 0, 0.3124, 0], ["O", "4j", 0, 0.1523, 0.5]], "relaxed_in": "r²SCAN", "starting_structure": "a calculated one from the Materials Project"}, "values": {"refractive_index_at_long_wavelengths": 1.9, "electronic_permittivity": 3.6, "refractive_index_at_589_nm": 2.03, "refractive_index_at_589_nm_by_polarisation": {"along a": 2.04, "along b": 2.06, "along c": 1.99}, "birefringence_at_long_wavelengths": 0.033, "birefringence_at_589_nm": 0.073, "abbe_number": null, "onset_of_direct_absorption_at_1_per_μm_eV": 2.16, "onset_above_band_gap_eV": 0.88, "onset_of_direct_absorption_at_10_per_μm_eV": 4.45, "direct_absorption_at_589_nm_per_μm": 0.51, "efficiency_of_an_ideal_solar_cell_0.5_μm_thick_by_direct_absorption_percent": 9.9}, "measured": ["Measured on Sb2O5 (C2/c): refractive index 2 (at 589 nm).", "Measured on Sb2O5 (phase not stated): refractive index 2 (mean index)."], "ground_state": {"method": "r²SCAN", "program": "dft", "energy_above_hull_meV_per_atom": 90, "magnetic_order": "none"}, "notes_on_the_results": {"notes": ["Every transition is moved up by 1.00 eV, which makes the least direct gap 2.06 eV, as in HSE06. The band gap in HSE06 is 1.28 eV, and without phonons nothing is absorbed between the two.", "The transition across r²SCAN's least direct gap, at Γ, is weak: its Kane energy 2|p|²/m is 0.65 eV, as a mean over polarisations (2.0 along a, 0.00 along b and 0.00 along c). The first transition at that point whose mean Kane energy is 1 eV or more lies 0.98 eV higher.", "Some polarisation reaches 1 per μm at 2.08 eV, and at 2.53 eV all of them do, a spread of 0.45 eV. By axis, it is first reached at 2.08 eV along a, 2.16 eV along b and 2.53 eV along c.", "Light of 589 nm lies above the direct gap, so the index there is the real part of a complex one, which we haven't tested and which can change fast with the wavelength. The mean index rises by 0.0499 from 656 to 486 nm, for an Abbe number of 20.7, which doesn't count, since the crystal absorbs at or near those wavelengths.", "Sunlight (AM1.5G) offers 36.2 mA/cm² above the band gap of 1.28 eV, of which a film 500 nm thick on a mirror, with no reflection at its front, absorbs 11.3 by direct transitions. With only the radiative loss of a perfect absorber with that gap, a film's efficiency would be 9.9%. With so indirect a gap a real film also absorbs with a phonon's help, as silicon does, and could be far more efficient.", "The remaining notes are on the crystal's structure and ground state.", "The crystal's relaxation began in space group Pmmn with 14 atoms in the primitive cell, and ended within 0.03 Å of the higher symmetry of space group Cmmm.", "The crystal lies 90 meV per atom above another structure of this formula, a measured one (COD 9011205) in space group C2/c.", "In r²SCAN, a gap as narrow as this crystal's is often half the real one, or less."]}, "run_times": {"this_property": ["HSE06 single point with band energies (7 atoms, 189 k-points, bands at 5 k-points): 13 s on 16 vCPUs (AMD EPYC).", "r²SCAN single point with independent-particle optics (7 atoms, 336 k-points, 168-point k-mesh for the optics, 52 bands, k·p interpolation between the k-points): 22 s on 4 vCPUs (AMD EPYC).", "r²SCAN single point with independent-particle optics (7 atoms, 336 k-points, 1 k-point for the optics, 10 empty bands): 9 s on 4 vCPUs (AMD EPYC).", "Together these used 5.5 vCPU-minutes."]}}